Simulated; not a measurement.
{"formula": "Ge3As2Se6", "space_group": "R-3m", "property": "dielectric response", "method": {"name": "r²SCAN perturbation theory for the field, and r²SCAN+rVV10 finite displacements for the vibrations, at 0 K", "program": "dft", "known_error": "In our tests against measurements, in r²SCAN, electronic permittivities of main-group and closed-shell compounds were typically 4% too high (65 crystals)."}, "notes": ["In our tests on crystals that have gaps under 1.5 eV and no Pb or Bi, the electronic permittivity was up to 40% off.", "The indices and the reflectance, at normal incidence, hold well below the gap and above the vibrations, and the polarisability is by Clausius and Mossotti's relation. A single permittivity is a mean over directions, and the single index and the reflectance follow from the mean electronic permittivity. The principal indices are listed lowest first, and the birefringence is their spread.", "Tensors have x along a and y in the plane of a and b, and a Born tensor is that of the atom at its site's listed position, with a row for each direction of the field. An element's sites are numbered in the structure's order.", "The listed frequencies are harmonic, at Γ and transverse, with each degenerate set given once, and a negative one is imaginary. Stability away from Γ wasn't calculated."], "caution": "Some of these results are doubtful; see the notes after them.", "values": {"static_permittivity": null, "electronic_permittivity": 40.6, "ionic_permittivity": null, "refractive_index": 6.37, "principal_refractive_indices": [5.066, 6.931, 6.931], "birefringence": 1.865, "reflectance_below_the_gap": 0.531, "electronic_polarisability_Å3_per_formula_unit": 54.7, "static_permittivity_tensor": null, "electronic_permittivity_tensor": [[48.0, 0, 0], [0, 48.0, 0], [0, 0, 25.7]], "born_charges_e": [{"site": "Ge1", "mean": 6.03, "tensor": [[7.03, 0, 0], [0, 7.03, 0], [0, 0, 4.05]]}, {"site": "Ge2", "mean": 5.95, "tensor": [[6.84, 0, 0], [0, 6.84, 0], [0, 0, 4.16]]}, {"site": "As", "mean": 8.03, "tensor": [[10.47, 0, 0], [0, 10.47, 0], [0, 0, 3.16]]}, {"site": "Se1", "mean": -5.75, "tensor": [[-6.47, 0, 0], [0, -6.47, 0], [0, 0, -4.3]]}, {"site": "Se2", "mean": -5.23, "tensor": [[-7.38, 0, 0], [0, -7.38, 0], [0, 0, -0.92]]}, {"site": "Se3", "mean": -6.02, "tensor": [[-6.98, 0, 0], [0, -6.98, 0], [0, 0, -4.12]]}], "infrared_active_frequencies_cm-1": [-82, 48, 78, 93, 114, 123, 144, 148, 198, 227], "permittivity_that_each_adds": null, "other_optical_frequencies_cm-1": [-11, 50, 75, 77, 116, 137, 145, 161, 194, 230], "highest_polar_longitudinal_frequency_cm-1": 228}, "structure": {"cell": {"a": 3.868, "c": 57.085}, "sites": [["Ge", "3a", 0, 0, 0], ["Ge", "6c", 0, 0, 0.2751], ["As", "6c", 0, 0, 0.4504], ["Se", "6c", 0, 0, 0.0863], ["Se", "6c", 0, 0, 0.1919], ["Se", "6c", 0, 0, 0.3621]], "relaxed_in": "r²SCAN+rVV10", "starting_structure": "a calculated one from the Alexandria database"}, "ground_state": {"method": "r²SCAN+rVV10", "program": "dft", "energy_above_hull_meV_per_atom": 112, "magnetic_order": "none"}, "notes_on_the_results": {"notes": ["The least direct gap is only 0.43 eV in r²SCAN, whose gaps are usually too narrow, so the electronic permittivity and the figures that follow from it may be too large. In our tests r²SCAN's ε∞ was 7% above measurement in GaAs, but 29% in Cu₂O, whose band edge has d states.", "The static permittivity is too unsure to count as a result. A vibration at Γ is imaginary, at 82i cm⁻¹, so in r²SCAN+rVV10 the crystal would distort, unless zero-point motion or heat holds it. The ions' response holds only at a minimum. Moving the atoms along the vibration at 82i cm⁻¹ would lower the space group to Cm or C2, or further, depending on how its components are combined. From the electrons and the real vibrations alone, the static permittivity would be 50.3 in the plane of a and b and 50.5 along c, with a mean of 50.4.", "The lowest optical vibration's kinetic energy is 44% Se, 30% As and 26% Ge, and the highest one's 61% As and 37% Se.", "By site, the lowest vibration's kinetic energy is 30% As, 21% Se3, 17% Ge2 and 13% Se1.", "The structure's symmetry forbids piezoelectricity.", "The remaining notes are on the crystal's structure and ground state.", "In r²SCAN+rVV10, a gap as narrow as this crystal's is often half the real one, or less."]}, "run_times": {"this_property": ["r²SCAN+rVV10 finite-difference Γ-point phonons with their ground state (11 atoms, 196 k-points): 75 s on 16 vCPUs (AMD EPYC).", "r²SCAN DFPT permittivity and Born charges with their ground state (11 atoms, 196 k-points, 392-point k-mesh for the density and further k-points of its own for the field's response): 1.8 min on 16 vCPUs (AMD EPYC).", "Together these used 49 vCPU-minutes."]}}